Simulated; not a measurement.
{"material": "amorphous Hf₀.₉Ti₀.₁O₂ on Ga₂AsSb", "family": "amorphous insulators on silicon, germanium and other cubic channels", "design": {"channel": "Ga2AsSb", "host": "Hf", "guest": "Ti", "share": 0.1, "nitrogen": 0}, "what": "one cell of amorphous Hf₀.₉Ti₀.₁O₂", "formula": "Hf30Ti3O66", "method": "Quenched from the melt with the learned potential PET-MAD, which also gave the vibrations, and relaxed with its cell in r²SCAN (our DFT code). The gap with vibrations is from one snapshot, so its difference from the gap at rest is noisy. A gap is at Γ. It passes over one filled level for every 20 anions, and up to as many empty ones that are spread over fewer than ten atoms. The optical permittivity is from r²SCAN in VASP.", "check_against_measurements": {"summary": "This method failed its check, against internal photoemission from one group on 12 channels and photoemission from seven groups on silicon. Between channels, a change in the insulator's conduction edge over the channel's valence edge was 0.68 eV off (root mean square), where 0.5 was allowed and predicting no change gives 0.70. A change of insulator was 0.69 eV off for electrons, against 0.64, and 0.87 for holes, against 0.92. Without silica, both were about twice as far off as predicting no change. Against internal photoemission, the conduction edges of insulators other than silica lay 0.5 eV too low on silicon, on average, and 0.5 eV too high on germanium. Barriers for holes were 0.7 eV too high on average, and Al₂O₃'s and HfO₂'s on silicon 0.9 to 2.3 eV too high. Nine of the alloy channels weren't compared, SiGe among them. The channel's gap, which the barrier for electrons subtracts, is unchecked, as are the density, the permittivity and the bonds.", "properties": {}}, "caveats": ["By our own rule, a cell is partly crystallised if its cations' strongest Bragg peak is over half a perfect crystal's. Glassy ones have 0.15 to 0.4 of it, and some lie between.", "The hybrid's gaps of these glasses can miss those of real films by about 2 eV either way. Silica's is 9.9 eV against a measured 8.9 (Afanas'ev and Stesmans, 2000)."], "quench_ps": 13.8, "partly_crystallised": false, "density_g_cm3": 8.895, "optical_permittivity_zz": 4.262, "gap_ev": {"r2scan": 4.199, "hse06": 5.372, "dielectric_dependent_pbe0": 5.99, "dielectric_dependent_pbe0_with_vibrations": 5.907}, "cations": {"Hf": {"anions_around": 6.6, "median_bond_angstrom": 2.121}, "Ti": {"anions_around": 5.0, "median_bond_angstrom": 1.861}}, "largest_force_left_ev_angstrom": 0.021, "structure_from_learned_potential": {"lattice_angstrom": [[10.698, 0.0, 0.0], [0.0, 10.698, 0.0], [0.0, 0.0, 10.698]], "sites_fractional": [["Hf", 0.2864, 0.0229, 0.3623], ["Hf", 0.4645, 0.8508, 0.9337], ["Hf", 0.7373, 0.544, 0.8585], ["Hf", 0.6776, 0.0827, 0.0672], ["Hf", 0.578, 0.8232, 0.2291], ["O", 0.1157, 0.3899, 0.3246], ["O", 0.5585, 0.1324, 0.9199], ["Hf", 0.9527, 0.8663, 0.6804], ["O", 0.4881, 0.6562, 0.3086], ["O", 0.7252, 0.7124, 0.2678], ["O", 0.2368, 0.6796, 0.3842], ["O", 0.6284, 0.0005, 0.6242], ["O", 0.4524, 0.8676, 0.729], ["Hf", 0.8239, 0.8409, 0.9348], ["O", 0.0884, 0.6945, 0.0398], ["O", 0.3816, 0.4748, 0.9496], ["O", 0.021, 0.6684, 0.7057], ["O", 0.9806, 0.8686, 0.2569], ["Ti", 0.2481, 0.4863, 0.3356], ["O", 0.289, 0.883, 0.5133], ["O", 0.7937, 0.1601, 0.9308], ["O", 0.2761, 0.6034, 0.1761], ["Hf", 0.1467, 0.7465, 0.2146], ["O", 0.5789, 0.2278, 0.1567], ["Hf", 0.3925, 0.5745, 0.7744], ["O", 0.7614, 0.402, 0.386], ["Hf", 0.9541, 0.1526, 0.822], ["Hf", 0.6539, 0.5597, 0.3896], ["O", 0.8922, 0.0871, 0.4299], ["O", 0.0208, 0.822, 0.4996], ["O", 0.8001, 0.8702, 0.5519], ["O", 0.0092, 0.3365, 0.8124], ["O", 0.794, 0.7376, 0.7618], ["O", 0.6407, 0.8937, 0.8752], ["O", 0.391, 0.1486, 0.7192], ["Hf", 0.189, 0.3555, 0.8937], ["Hf", 0.4819, 0.3008, 0.8743], ["O", 0.1387, 0.1591, 0.8778], ["O", 0.0819, 0.5443, 0.5106], ["O", 0.2354, 0.1027, 0.5431], ["Hf", 0.643, 0.8145, 0.6777], ["O", 0.9383, 0.3434, 0.5296], ["O", 0.8299, 0.6599, 0.9881], ["O", 0.8063, 0.9447, 0.0886], ["Hf", 0.6773, 0.1102, 0.7701], ["Hf", 0.1557, 0.7117, 0.5589], ["Hf", 0.9686, 0.5394, 0.0786], ["O", 0.3114, 0.9629, 0.9099], ["Hf", 0.0144, 0.4642, 0.6724], ["O", 0.1068, 0.1014, 0.3457], ["O", 0.8214, 0.4741, 0.7085], ["Hf", 0.3068, 0.9819, 0.6943], ["O", 0.8917, 0.4242, 0.2025], ["O", 0.5701, 0.6343, 0.7949], ["O", 0.1677, 0.8438, 0.7143], ["O", 0.4069, 0.182, 0.4088], ["O", 0.6611, 0.1912, 0.4743], ["Hf", 0.7293, 0.3404, 0.5718], ["Hf", 0.7323, 0.3598, 0.1251], ["O", 0.4561, 0.9014, 0.3505], ["O", 0.8066, 0.1796, 0.1776], ["O", 0.153, 0.3106, 0.6166], ["O", 0.0011, 0.852, 0.877], ["O", 0.3724, 0.3868, 0.7361], ["O", 0.6105, 0.2843, 0.7286], ["Hf", 0.0474, 0.1693, 0.5189], ["Ti", 0.7286, 0.0411, 0.4723], ["Hf", 0.3325, 0.2739, 0.579], ["O", 0.3296, 0.1254, 0.1936], ["O", 0.3353, 0.4293, 0.4643], ["O", 0.0008, 0.6249, 0.2607], ["O", 0.612, 0.482, 0.2052], ["O", 0.8344, 0.6161, 0.4541], ["O", 0.6131, 0.4162, 0.959], ["O", 0.8392, 0.4326, 0.9808], ["O", 0.3264, 0.7138, 0.8891], ["O", 0.5952, 0.4688, 0.5406], ["O", 0.3358, 0.6543, 0.6143], ["Hf", 0.1378, 0.7165, 0.8597], ["Hf", 0.4148, 0.7467, 0.4586], ["Hf", 0.9453, 0.4715, 0.3785], ["Ti", 0.4357, 0.2429, 0.251], ["O", 0.7127, 0.9425, 0.3292], ["O", 0.1752, 0.5287, 0.7966], ["O", 0.8264, 0.1966, 0.6818], ["O", 0.837, 0.9819, 0.7877], ["O", 0.3695, 0.3952, 0.2243], ["O", 0.3269, 0.2441, 0.9775], ["Hf", 0.9467, 0.0537, 0.2305], ["Hf", 0.8588, 0.7906, 0.3809], ["O", 0.0268, 0.0513, 0.6648], ["Hf", 0.4441, 0.5464, 0.1167], ["O", 0.1067, 0.4266, 0.0347], ["Hf", 0.2314, 0.0834, 0.0296], ["O", 0.0563, 0.078, 0.088], ["O", 0.5153, 0.7179, 0.0671], ["O", 0.5891, 0.7238, 0.5228], ["O", 0.5357, 0.9518, 0.0948], ["O", 0.2356, 0.908, 0.2107]]}, "structure_after_r2scan": {"lattice_angstrom": [[10.807, -0.064, -0.198], [-0.064, 10.641, -0.112], [-0.198, -0.112, 10.645]], "sites_fractional": [["Hf", 0.2867, 0.0239, 0.3651], ["Hf", 0.4698, 0.8534, 0.9346], ["Hf", 0.7367, 0.5436, 0.8539], ["Hf", 0.6804, 0.0805, 0.0653], ["Hf", 0.5721, 0.824, 0.2338], ["O", 0.1087, 0.3911, 0.3183], ["O", 0.561, 0.1293, 0.9159], ["Hf", 0.9546, 0.8667, 0.6805], ["O", 0.4837, 0.6514, 0.3099], ["O", 0.7174, 0.7127, 0.2699], ["O", 0.2331, 0.6768, 0.3855], ["O", 0.6304, 0.9985, 0.6199], ["O", 0.4571, 0.8731, 0.7317], ["Hf", 0.8316, 0.8416, 0.9353], ["O", 0.0863, 0.6917, 0.0393], ["O", 0.3782, 0.4739, 0.9511], ["O", 0.0231, 0.6691, 0.7079], ["O", 0.9811, 0.8698, 0.2563], ["Ti", 0.2448, 0.4823, 0.3306], ["O", 0.2899, 0.8821, 0.5154], ["O", 0.7944, 0.1612, 0.93], ["O", 0.2704, 0.5989, 0.177], ["Hf", 0.1424, 0.7451, 0.2175], ["O", 0.5789, 0.225, 0.1559], ["Hf", 0.3935, 0.5774, 0.7774], ["O", 0.7603, 0.4015, 0.3863], ["Hf", 0.9532, 0.1548, 0.8241], ["Hf", 0.6541, 0.5588, 0.3887], ["O", 0.8947, 0.0844, 0.425], ["O", 0.0217, 0.8207, 0.5001], ["O", 0.8026, 0.8683, 0.5506], ["O", 0.0114, 0.3369, 0.8111], ["O", 0.7951, 0.7351, 0.7621], ["O", 0.6482, 0.893, 0.8828], ["O", 0.3896, 0.1537, 0.7255], ["Hf", 0.1901, 0.3593, 0.9015], ["Hf", 0.4783, 0.2942, 0.8693], ["O", 0.1393, 0.1612, 0.8779], ["O", 0.0783, 0.5439, 0.5124], ["O", 0.236, 0.1011, 0.5462], ["Hf", 0.6457, 0.8159, 0.6797], ["O", 0.9383, 0.3402, 0.5281], ["O", 0.8292, 0.6606, 0.9889], ["O", 0.8149, 0.9496, 0.0894], ["Hf", 0.6787, 0.1126, 0.768], ["Hf", 0.156, 0.7114, 0.5604], ["Hf", 0.9652, 0.5374, 0.0772], ["O", 0.3152, 0.9642, 0.9122], ["Hf", 0.0154, 0.4634, 0.6727], ["O", 0.1093, 0.1037, 0.3461], ["O", 0.8235, 0.474, 0.7061], ["Hf", 0.3088, 0.9819, 0.6967], ["O", 0.8813, 0.4311, 0.1997], ["O", 0.5695, 0.6394, 0.7985], ["O", 0.1698, 0.8458, 0.7165], ["O", 0.4061, 0.1844, 0.4122], ["O", 0.6628, 0.1872, 0.466], ["Hf", 0.729, 0.3391, 0.5696], ["Hf", 0.7267, 0.3605, 0.1167], ["O", 0.4525, 0.8991, 0.3546], ["O", 0.8081, 0.1837, 0.1758], ["O", 0.155, 0.3121, 0.6166], ["O", 0.0063, 0.8552, 0.8786], ["O", 0.3814, 0.3921, 0.7306], ["O", 0.6095, 0.2807, 0.7217], ["Hf", 0.0494, 0.1671, 0.5191], ["Ti", 0.7335, 0.0402, 0.4721], ["Hf", 0.3314, 0.2764, 0.5789], ["O", 0.3317, 0.1226, 0.195], ["O", 0.3285, 0.4301, 0.4652], ["O", 0.996, 0.6281, 0.262], ["O", 0.6087, 0.48, 0.2012], ["O", 0.8354, 0.6175, 0.4515], ["O", 0.614, 0.4137, 0.9499], ["O", 0.8387, 0.4312, 0.9734], ["O", 0.3276, 0.7178, 0.8896], ["O", 0.5966, 0.4665, 0.5368], ["O", 0.3359, 0.6564, 0.6171], ["Hf", 0.1408, 0.7186, 0.8624], ["Hf", 0.4122, 0.7438, 0.4601], ["Hf", 0.9419, 0.4708, 0.3788], ["Ti", 0.441, 0.2411, 0.253], ["O", 0.7102, 0.9431, 0.3271], ["O", 0.1768, 0.5281, 0.7994], ["O", 0.825, 0.1948, 0.68], ["O", 0.8383, 0.9798, 0.7871], ["O", 0.3705, 0.3913, 0.2267], ["O", 0.3297, 0.2441, 0.9796], ["Hf", 0.9489, 0.0558, 0.2247], ["Hf", 0.8611, 0.7908, 0.377], ["O", 0.0252, 0.053, 0.6658], ["Hf", 0.438, 0.5475, 0.1226], ["O", 0.1035, 0.4234, 0.0398], ["Hf", 0.2315, 0.0848, 0.028], ["O", 0.0581, 0.0806, 0.0861], ["O", 0.5072, 0.7187, 0.0708], ["O", 0.5869, 0.7224, 0.5253], ["O", 0.5395, 0.9529, 0.098], ["O", 0.2317, 0.9063, 0.2144]]}, "run_times": ["r²SCAN and HSE06 on the channel's crystal in our DFT code (8 atoms): 91 s on 16 vCPUs (AMD EPYC).", "melt, quench and vibrations of the glass with PET-MAD, 6 runs (99 atoms): 1,401 to 1,451 s each on 4 vCPUs (AMD EPYC).", "r²SCAN relaxation of the glass in our DFT code, 6 runs (99 atoms): 182 to 562 s each on 16 vCPUs (AMD EPYC).", "levels of the glass in our DFT code, once with HSE06 and twice with dielectric-dependent PBE0, 6 runs (99 atoms): 435 to 839 s each on 16 vCPUs (AMD EPYC, Intel Xeon).", "melt and quench of the insulator on the channel with PET-MAD, 10 runs (241 atoms): 654 to 1,699 s each on 16 vCPUs (AMD EPYC, Intel Xeon).", "r²SCAN relaxation of the stack in our DFT code, 10 runs (241 atoms): 310 to 653 s each on 16 vCPUs (AMD EPYC, Intel Xeon)."]}